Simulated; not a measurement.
{"formula": "Pr4As3", "space_group": "I-43d", "property": "Bader charges", "method": {"name": "r²SCAN+rVV10, with Bader's analysis of the density", "program": "our DFT code", "known_error": "In our tests on ten compounds of lanthanides with 4f in the core, our DFT code's charge on the lanthanide was 0.03 to 0.08 e higher than VASP's, and no other element's differed by more."}, "notes": ["A Bader charge is not an oxidation state: in a salt it's usually smaller, and in an alloy it also counts how the atoms share the space.", "Our own script averages the atoms' charges, and gives any maximum of the density on a bond between two like atoms of a non-metal or metalloid to those atoms.", "Electrons between the atoms, as in an electride, count as an atom's unless the density has a maximum there.", "The remaining notes are on the crystal's structure and ground state.", "Pr is calculated as trivalent, with its 4f electrons held in the core, so their moment and levels are left out. Its PAW file is pslibrary's, regenerated with an added f projector that was set by agreement with VASP."], "structure": {"cell": {"a": 9.065}, "sites": [["Pr", "16c", 0.0665, 0.0665, 0.0665], ["As", "12a", 0.375, 0, 0.25]], "relaxed_in": "r²SCAN+rVV10", "starting_structure": "a calculated one from the Materials Project"}, "values": {"mean_charges_e": {"Pr": 1.36, "As": -1.81}, "mean_basin_volumes_Å3": {"Pr": 22.6, "As": 31.9}}, "ground_state": {"method": "r²SCAN+rVV10", "program": "our DFT code", "energy_above_hull_meV_per_atom": 33, "magnetic_order_without_4f_moments": "none"}, "run_times": {"this_property": ["Our DFT code, r²SCAN+rVV10 single point with Bader charges (14 atoms, 7×7×7 k-mesh): 56 s on 4 vCPUs (AMD EPYC)."]}}